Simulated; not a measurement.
{"formula": "MgSiF6", "space_group": "R-3", "property": "phonon spectrum", "method": {"name": "harmonic phonons by finite displacements in r²SCAN", "program": "The DFT code for the forces and phonopy 4.13 for the interpolation, with our own scripts for the force constants and sums", "known_error": "In our tests of r²SCAN on insulators without moments, the highest optical frequency at Γ, without any longitudinal shift, was typically 1.3% from the measured one (91 crystals) and the entropy at 298 K 1.2% (62), with nine in ten within about 6 and 4%, but one soft polar mode was 30% too low."}, "notes": ["The force constants are from frozen waves at 8 distinct wavevectors, on a superlattice that is at least 14 Å across.", "The LO–TO splitting is from Born charges and ε∞ found by perturbation theory with r²SCAN.", "The optical frequencies at Γ are without the shift of the longitudinal modes.", "The sums over the modes are given whether or not the crystal survives to each temperature, and leave out anharmonicity and thermal expansion.", "An instability between the calculated wavevectors could be missed, as could a weak one to a uniform strain.", "The Debye temperature is that of a Debye spectrum with the same mean frequency, and can lie far from the usual one, which rests on the sound waves.", "The dispersion's lines are in the reciprocal axes of the conventional cell, and run from Γ up to the wave that doubles the primitive cell. A point with * is interpolated, which is least sure for the lowest branches, and can make a real mode imaginary. At ζ = 0 the longitudinal modes have their shift for that direction.", "Wavevectors q are in the reciprocal axes of the conventional cell.", "The remaining notes are on the crystal's structure and ground state.", "The gap of a halide in r²SCAN is typically 25 to 35% too narrow, by our tests."], "values": {"has_imaginary_modes": false, "highest_frequency_cm-1": 863, "optical_frequencies_at_gamma_cm-1": [108, 108, 160, 256, 256, 263, 322, 322, 336, 399, 409, 409, 507, 507, 514, 521, 521, 717, 724, 724, 728], "highest_longitudinal_frequency_at_gamma_cm-1": 863, "frequencies_at_zone_boundary_cm-1": {"q = (0, 1/2, 1)": [100, 101, 118, 151, 163, 170, 246, 256, 271, 314, 319, 342, 372, 381, 410, 507, 524, 534, 551, 596, 705, 739, 740, 773], "q = (1/2, 0, 1/2)": [100, 123, 133, 140, 142, 194, 258, 282, 297, 313, 322, 364, 385, 406, 437, 477, 491, 510, 536, 540, 711, 717, 727, 844], "q = (0, 0, 3/2)": [117, 117, 140, 140, 145, 192, 280, 280, 290, 315, 315, 352, 406, 406, 427, 488, 488, 498, 538, 538, 711, 711, 727, 857]}, "dispersion_cm-1": {"(ζ, 0, 0)": {"ζ = 0": [0, 0, 0, 108, 108, 160, 256, 259, 263, 322, 336, 396, 399, 409, 409, 507, 507, 514, 521, 532, 717, 724, 728, 858], "ζ = 3/8*": [86, 110, 119, 130, 139, 183, 261, 265, 284, 319, 326, 365, 389, 402, 418, 486, 511, 513, 532, 543, 716, 721, 729, 836], "ζ = 3/4": [97, 111, 131, 142, 145, 183, 254, 279, 284, 315, 328, 351, 391, 400, 416, 490, 499, 532, 534, 541, 713, 720, 743, 826], "ζ = 9/8*": [94, 105, 131, 134, 137, 181, 266, 271, 281, 320, 323, 360, 401, 405, 410, 496, 507, 508, 528, 545, 716, 721, 726, 845], "ζ = 3/2": [100, 101, 118, 151, 163, 170, 246, 256, 271, 314, 319, 342, 372, 381, 410, 507, 524, 534, 551, 596, 705, 739, 740, 773]}, "(ζ, ζ, 0)": {"ζ = 0": [0, 0, 0, 108, 108, 160, 256, 259, 263, 322, 336, 396, 399, 409, 409, 507, 507, 514, 521, 532, 717, 724, 728, 858], "ζ = 1/6*": [70, 92, 103, 123, 126, 179, 259, 264, 275, 322, 334, 368, 393, 408, 418, 486, 500, 521, 532, 537, 715, 720, 735, 842], "ζ = 1/4": [99, 113, 128, 137, 142, 184, 259, 266, 278, 321, 330, 355, 385, 405, 416, 481, 506, 525, 538, 547, 713, 719, 744, 822], "ζ = 1/3*": [114, 124, 135, 146, 152, 173, 255, 263, 277, 315, 331, 346, 380, 394, 408, 495, 516, 532, 537, 563, 714, 722, 756, 794], "ζ = 1/2": [100, 101, 118, 151, 163, 170, 246, 256, 271, 314, 319, 342, 372, 381, 410, 507, 524, 534, 551, 596, 705, 739, 740, 773]}, "(0, 0, ζ)": {"ζ = 0": [0, 0, 0, 108, 108, 160, 256, 256, 276, 322, 322, 399, 409, 409, 418, 507, 507, 515, 521, 521, 717, 724, 724, 863], "ζ = 3/8*": [41, 41, 63, 113, 113, 162, 258, 258, 276, 323, 323, 393, 408, 408, 421, 504, 504, 512, 524, 524, 718, 723, 723, 862], "ζ = 3/4*": [79, 79, 112, 125, 125, 169, 265, 265, 279, 324, 324, 379, 406, 406, 425, 498, 498, 506, 529, 529, 719, 719, 722, 860], "ζ = 9/8*": [106, 106, 136, 136, 139, 184, 274, 274, 285, 319, 319, 362, 405, 405, 427, 491, 491, 500, 535, 535, 714, 714, 726, 857], "ζ = 3/2": [117, 117, 140, 140, 145, 192, 280, 280, 290, 315, 315, 352, 406, 406, 427, 488, 488, 498, 538, 538, 711, 711, 727, 857]}}, "density_of_states": {"bin_width_cm-1": 50, "percent_of_modes": [0, 3, 15, 6, 0, 12, 10, 8, 6, 3, 15, 2, 0, 0, 12, 2, 3, 0]}, "mean_frequency_cm-1": 392, "mean_frequency_by_element_cm-1": {"Mg": 342, "Si": 574, "F": 369}, "debye_temperature_of_the_mean_frequency_K": 751, "widest_gap_cm-1": 109, "branch_groups": [{"branches": 6, "range_cm-1": [0, 194], "kinetic_energy_percent": {"F": 86}}, {"branches": 3, "range_cm-1": [246, 297], "kinetic_energy_percent": {"F": 88, "Mg": 11}}, {"branches": 6, "range_cm-1": [312, 437], "kinetic_energy_percent": {"F": 67, "Mg": 32}}, {"branches": 5, "range_cm-1": [477, 596], "kinetic_energy_percent": {"F": 78, "Si": 13}}, {"branches": 4, "range_cm-1": [705, 863], "kinetic_energy_percent": {"F": 57, "Si": 42}}], "zero_point_energy_meV_per_atom": 72.8, "vibrational_free_energy_meV_per_atom": {"50 K": 73, "100 K": 71, "200 K": 64, "298 K": 49, "600 K": -30, "1000 K": -190}, "vibrational_entropy_J_per_K_mol_atoms": {"50 K": 0.9, "100 K": 3.9, "200 K": 11.0, "298 K": 17.5, "600 K": 32.1, "1000 K": 44.1}, "isochoric_heat_capacity_J_per_K_mol_atoms": {"50 K": 2.4, "100 K": 6.8, "200 K": 14.1, "298 K": 18.3, "600 K": 22.8, "1000 K": 24.1}, "isochoric_specific_heat_at_298_K_J_per_g_K": 0.878, "mean_on_site_force_constant_N_per_m": {"Mg": 187, "Si": 643, "F": 199}, "rms_displacement_along_one_axis_at_298_K_Å": {"Mg": 0.079, "Si": 0.071, "F": 0.102}, "rms_displacement_along_one_axis_at_0_K_Å": {"Mg": 0.05, "Si": 0.041, "F": 0.06}, "rms_displacement_by_axis_at_298_K_Å": {"Mg": {"c": 0.078, "perpendicular to c": 0.08}, "Si": {"c": 0.07, "perpendicular to c": 0.072}, "F": {"c": 0.103, "perpendicular to c": 0.101}}}, "structure": {"cell": {"a": 4.945, "c": 12.714}, "sites": [["Mg", "3a", 0, 0, 0], ["Si", "3b", 0, 0, 0.5], ["F", "18f", 0.0287, 0.4235, 0.2434]], "relaxed_in": "r²SCAN", "starting_structure": "a calculated one, made by putting other elements into a structure from the Materials Project or the Crystallography Open Database and relaxing it with the learned potential PET-OMat"}, "ground_state": {"method": "r²SCAN", "program": "dft", "energy_above_hull_meV_per_atom": 0, "magnetic_order": "none"}, "notes_on_the_results": {"notes": ["The zone's boundary is listed only where a wave doubles the cell. The softest mode there has 67% of its kinetic energy on F, 19% on Si and 14% on Mg, and moves the atoms mostly perpendicular to c."]}, "run_times": {"this_property": ["r²SCAN single point, 43 runs: from 6 s (8 atoms, 128 k-points) to 19 s (16 atoms, 64 k-points) on 4 vCPUs (AMD EPYC), summing to 10 min.", "r²SCAN single point, 48 runs (32 atoms, 32 k-points): 6 to 12 s each on 16 vCPUs (AMD EPYC), summing to 7.4 min.", "r²SCAN DFPT permittivity and Born charges with their ground state (8 atoms, 100 k-points, further k-points of its own for the field's response): 12 s on 4 vCPUs (AMD EPYC).", "phonopy, phonon spectrum and thermal properties from given force constants (8 atoms): 4 s on 4 vCPUs (Intel Xeon).", "phonopy, phonon density of states from given force constants (8 atoms): 3 s on 4 vCPUs (Intel Xeon).", "phonopy, phonon dispersion from given force constants (8 atoms): 1 s on 4 vCPUs (Intel Xeon).", "Together these used 2.7 vCPU-hours."]}}